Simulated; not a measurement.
{"formula": "NaSrCmWO6", "space_group": "F-43m", "property": "refractive index and optical absorption", "method": {"name": "r²SCAN by independent particles, moved to HSE06's gap, without excitons, local fields, phonons or spin–orbit coupling", "program": "dft", "known_error": "We have no test on magnets, and in our tests on 54 other crystals with direct gaps over 1.2 eV, it missed the refractive index measured below the gap by 3% on average."}, "notes": ["Spin–orbit coupling, which is left out, narrows the band gap by an estimated 0.18 eV, and may move the onsets by as much.", "The onsets share the error of HSE06's gap. We have no test on such magnets, and in our tests on four magnetic dioxides of actinides HSE06 missed the measured gap by 0.3 eV on average.", "The remaining notes are on the crystal's structure and ground state.", "Nearly all the compounds of Cm from which the hull is built are copies of like elements' compounds, so a missing competing phase is likelier than usual.", "The gap in r²SCAN is typically 20 to 30% too narrow, by our tests.", "With spin–orbit coupling a gap in r²SCAN is usually too narrow, so it needn't be nearer the real one than the gap without.", "r²SCAN can choose the wrong magnetic order, or give one to a crystal that really has none."], "caution": "Some of these results are doubtful; see the notes after them.", "structure": {"cell": {"a": 8.015}, "sites": [["Na", "4a", 0, 0, 0], ["Sr", "4c", 0.25, 0.25, 0.25], ["Cm", "4d", 0.75, 0.75, 0.75], ["W", "4b", 0.5, 0.5, 0.5], ["O", "24f", 0.2632, 0, 0]], "relaxed_in": "r²SCAN", "starting_structure": "a guess, made by putting other elements into another crystal's structure, with its cell estimated from like compounds, by learned potentials and a fit to DFT's volumes"}, "values": {"refractive_index_at_long_wavelengths": 2.12, "electronic_permittivity": 4.47, "refractive_index_at_589_nm": 2.17, "abbe_number": 26, "onset_of_direct_absorption_at_1_per_μm_eV": 4.3, "onset_above_band_gap_eV": 0.19, "onset_of_direct_absorption_at_10_per_μm_eV": 4.57, "direct_absorption_at_589_nm_per_μm": 0, "efficiency_of_an_ideal_solar_cell_0.5_μm_thick_by_direct_absorption_percent": 0.0}, "ground_state": {"method": "r²SCAN", "program": "dft", "energy_above_hull_meV_per_atom": 208, "magnetic_order": "antiferromagnetic", "kind_of_order_is_decided_in_this_method": false}, "notes_on_the_results": {"notes": ["Every transition is moved up by 1.37 eV, which makes the least direct gap 4.22 eV, as in HSE06. The band gap in HSE06 is 4.12 eV, and without phonons nothing is absorbed between the two.", "The transition across r²SCAN's least direct gap is forbidden or nearly so: its Kane energy 2|p|²/m is under 0.01 eV. The first transition at that point whose mean Kane energy is 1 eV or more lies 1.12 eV higher.", "The polarisations' onsets lie close together: their spread, from where one reaches 1 per μm to where all do, is 0.04 eV.", "Up to 11 eV, the mean ε₂, smoothed by 0.1 eV, has peaks of 1.8 at 4.8 eV, 6.1 at 6.3 eV, 6.2 at 7.4 eV and 3.7 at 9.6 eV.", "In a magnet one shift for all transitions is crude, and those within an ion's own shell, which colour many such crystals, are missing. If p, d or f levels of Cm and W form a band edge, spin–orbit coupling mixes them, which can brighten a weak or forbidden transition, though not one that parity forbids. r²SCAN misplaces the f levels of Cm, so the transitions from or to them are unreliable.", "The order of its spins splits polarisations that the given structure makes alike, so the spread of the onsets is unsure, and the birefringence may owe something to that order.", "The remaining notes are on the crystal's structure and ground state.", "Another structure of this formula, one built by analogy with a form of NaSrNdWO₆, in space group Pnnn, lies 155 meV per atom below the crystal.", "The magnetic order is undecided, since the lowest states are too close to rank with confidence.", "The gap depends on the order: in r²SCAN and on the same k-points, another state, with a net moment of 7.0 μB per formula unit, has a gap that is 0.08 eV narrower."]}, "run_times": {"this_property": ["HSE06 single point (20 atoms, 32 k-points, spin-polarised): 90 s on 16 vCPUs (Intel Xeon).", "r²SCAN single point with independent-particle optics, 2 runs (20 atoms, 216 k-points, spin-polarised): 95 s (1 k-point for the optics, 75 empty bands) and 11 min (101 empty bands, k·p interpolation between the k-points) on 16 vCPUs (Intel Xeon).", "Together these used 3.7 vCPU-hours."]}}